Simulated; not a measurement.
{"formula": "Ca6AgZn5", "space_group": "Cmmm", "property": "orbital make-up of the electronic states", "method": {"name": "r²SCAN, with Löwdin's projections of the states", "program": "our DFT code", "known_error": "In our tests on 61 crystals, our DFT code and VASP agreed within 0.05 eV on a centre and 1 point on a share nine times in ten, but another choice of orbitals often changes a share by 10 to 60% of itself, and typically moves a centre by 0.1 eV, or by 0.3 for an early metal's d and 0.7 for a metal's p."}, "notes": ["Our DFT code projects the states on free atoms' orbitals, made orthogonal by Löwdin's method, and our own script averages over energy, so counts and shares are approximate.", "A shell's centre is the mean energy of the middle 80% of its filled states, over all its element's atoms, and its marks are the means around their 10% and 90% points. Its count includes its share of the bonds, so a formally empty shell has one too.", "In our tests against measurement (in arXiv:1505.05245 and arXiv:2007.11150), r²SCAN put the d states of Zn and Cd 1.6 to 3.2 eV too high.", "Energies are from the Fermi level, and states are counted down to −12 eV, or −17 for Zn 3d. A shell may have gaps between its marks, so its centre is a mean and needn't be a level. Weight in a distant band can pull a mark far out, and the centre too.", "Densities of states are of both spins, and are converged to about 5%, except beside narrow peaks and in dips. Those at the Fermi level are averaged over about 0.1 eV, so beside a steep edge they take in its tail.", "The empty d shell of Ca is projected on for the shares, and not for the counts.", "The d shell of Ca is wide enough to take in part of the neighbours' states, so its weight at the Fermi level can be too high."], "caution": "Some of these results are doubtful; see the notes after them.", "values": {"filled_shells": {"Ag 4d": {"electrons_per_atom": 9.9, "centre_eV": -4.94, "lower_mark_eV": -5.1, "upper_mark_eV": -4.7}, "Zn 3d": {"electrons_per_atom": 10.0, "centre_eV": -7.16, "lower_mark_eV": -7.2, "upper_mark_eV": -7.1}}, "states_at_the_fermi_level_per_eV_per_atom": 0.63, "mean_states_per_eV_per_atom_in_ranges_from_the_fermi_level": {"−1.5 to 0 eV": 0.53, "−0.3 to 0 eV": 0.72, "0 to 0.3 eV": 0.58, "0 to 1.5 eV": 0.5}, "shares_at_the_fermi_level_percent": {"Ca 3d": 51, "the rest": 49}, "states_at_the_fermi_level_per_eV_per_atom_of_its_element": {"Ca 3d": 0.64, "Ag 4d": 0.034, "Zn 3d": 0.005}}, "structure": {"cell": {"a": 5.176, "b": 15.538, "c": 7.305}, "sites": [["Ca", "4k", 0, 0, 0.2503], ["Ca", "8n", 0, 0.3332, 0.2506], ["Ag", "2b", 0.5, 0, 0], ["Zn", "2c", 0.5, 0, 0.5], ["Zn", "4i", 0, 0.1701, 0], ["Zn", "4j", 0, 0.1663, 0.5]], "relaxed_in": "r²SCAN", "starting_structure": "a calculated one from the Alexandria database"}, "ground_state": {"method": "r²SCAN", "program": "our DFT code", "energy_above_hull_meV_per_atom": 31, "magnetic_order": "none"}, "notes_on_the_results": {"notes": ["Within 1.5 eV of the Fermi level the density of states, per eV and atom and averaged over about 0.1 eV, is highest (0.86) at −0.40 eV. It stays above half of that from −0.83 to +1.38 eV. Within 1.5 eV of the Fermi level it is lowest (0.23) at the lower end of that range.", "The rest of the states lies in shells that aren't named, such as most elements' outer s, or in no orbital, as between the atoms. At the Fermi level it is so large that the named shells are a poor description. Most metals' empty p shells aren't projected on, so their neighbours' counts and shares take in part of that weight."]}, "run_times": {"this_property": ["Our DFT code, r²SCAN single point with density of states, 2 runs (12 atoms, 245 k-points, 1,764-point k-mesh for the density of states): 43 to 45 s each on 16 vCPUs (AMD EPYC).", "Of these, the runs added for the analysis of the shells (methods run: r²SCAN) used 12 vCPU-minutes.", "Of these, the runs added for the analysis of the Fermi level (methods run: r²SCAN) used 11 vCPU-minutes.", "A calculation may also rest on runs that weren't added for it."]}}